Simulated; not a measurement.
{"formula": "Rb2KUS4", "space_group": "P2/m", "property": "relaxed structure and formation energy", "method": {"name": "r²SCAN+rVV10", "program": "dft", "known_error": "On compounds of Pa to Cm in our tests, with or without rVV10, it missed over 50 measured formation enthalpies by 0.07 to 0.08 eV per atom and 147 volumes by 2.2% on average. Its competing phases and elements may have used any of our builds. Put on one zero, their energies agreed within 0.13 meV per atom in nine of ten, but about one magnetic run in fifty ended in another state."}, "notes": ["A learned potential took the relaxation's first steps, and DFT finished it. No distortion of lower symmetry was looked for, except any that an order of spins or orbitals brings, so the crystal may be unstable against one.", "The values with spin–orbit coupling rest on a further run, with no atom moved and the spins started along c. All the others leave it out. With Pa to Cm we haven't tested the coupling's effect on the formation energy against measurement, and it can differ much between functionals and between programs.", "The hull is built from a list of measured and predicted phases of these elements, in the same method. Most of those were relaxed by a learned potential and then loosely by DFT, which in a few left the potential's cell as it was.", "In our tests the cohesive energies of Th to Cm missed by up to 1 eV per atom.", "A label such as Rb1 counts that element's sites, in the structure's order.", "The formation energy is relative to bcc Rb, bcc K, α-U and orthorhombic S₈.", "Our list of phases has no other structure of this formula, so none was compared.", "A partly filled 5f shell has several states in r²SCAN, and a calculation can end in one that is up to 0.1 eV per atom above the lowest, with another gap and another ranking of the magnetic orders.", "The moments on uranium are the spins alone, without the orbital moment, which opposes the spin and is usually as large or larger. The real moments on uranium, and their order, may be quite different, or they may vanish.", "Uranium has no stable isotope, so this crystal is radioactive.", "Its gap is called direct or indirect in the zone of the magnetic cell, which is twice as large as the crystal's primitive cell and folds its bands. r²SCAN puts the filled 5f levels of uranium too high and the empty ones too low, so the real gap may be much wider than r²SCAN's.", "With spin–orbit coupling a gap in r²SCAN+rVV10 is usually too narrow, so it needn't be nearer the real one than the gap without.", "r²SCAN+rVV10 can choose the wrong magnetic order, or give one to a crystal that really has none."], "values": {"formation_energy_eV_per_atom": -1.588, "energy_above_hull_meV_per_atom": 25, "cohesive_energy_eV_per_atom": 4.2, "band_gap_eV": 1.14, "gap_is_direct": true, "least_direct_gap_eV": 1.14, "density_g_per_cm3": 4.03, "volume_Å3_per_atom": 29.69, "magnetic_order": "antiferromagnetic", "kind_of_order_is_decided_in_this_method": true, "net_moment_μB_per_formula_unit": 0.0, "formation_energy_with_spin_orbit_eV_per_atom": -1.599, "band_gap_with_spin_orbit_eV": 0.82, "dimensions_of_bonding": 3, "is_polar": false, "nearest_neighbours_Å": {"U–S": 2.53, "K–S": 3.09, "Rb–S": 3.2}, "neighbours": {"Rb1": "6 S (4 at 3.47 and 2 at 3.72 Å) [RbS₆ octahedron, angles 74 to 106°]", "Rb2": "6 S (4 at 3.20 and 2 at 3.22 Å)", "K": "6 S (4 at 3.09 and 2 at 3.11 Å) [KS₆ octahedron, angles 74 to 106°]", "U": "6 S (2 at 2.53 and 4 at 2.74 Å) [US₆ octahedron, angles 80 to 100°]", "S1": "1 U at 2.53 Å, 2 K at 3.09 Å and 3 Rb (2 at 3.20 and 1 at 3.72 Å)", "S2": "2 U at 2.74 Å (100° apart), 1 K at 3.11 Å and 3 Rb (1 at 3.22 and 2 at 3.47 Å)"}, "lowest_mixture_of_other_formulas": [{"formula": "Rb3US4", "space_group": "P2/c", "share_of_atoms": 0.667, "formation_energy_eV_per_atom": -1.603, "structure_is_from": "Alexandria"}, {"formula": "K3US4", "space_group": "P2/c", "share_of_atoms": 0.333, "formation_energy_eV_per_atom": -1.636, "structure_is_from": "Alexandria"}], "energy_above_that_mixture_meV_per_atom": 25}, "structure": {"cell": {"a": 7.584, "b": 4.189, "c": 7.862, "beta": 108.01}, "sites": [["Rb", "1a", 0, 0, 0], ["Rb", "1e", 0.5, 0.5, 0], ["K", "1f", 0, 0.5, 0.5], ["U", "1g", 0.5, 0, 0.5], ["S", "2m", 0.2915, 0, 0.6959], ["S", "2n", 0.3021, 0.5, 0.3081]], "relaxed_in": "r²SCAN+rVV10", "before_relaxation": {"source": "a calculated one from the Alexandria database", "space_group": "P2/m", "cell": {"a": 7.735, "b": 4.216, "c": 7.973, "beta": 108.5}, "sites": [["Rb", "1a", 0, 0, 0], ["Rb", "1e", 0.5, 0.5, 0], ["K", "1f", 0, 0.5, 0.5], ["U", "1g", 0.5, 0, 0.5], ["S", "2m", 0.2955, 0, 0.6928], ["S", "2n", 0.3043, 0.5, 0.3092]]}}, "notes_on_the_results": {"notes": ["Through its 6 S, U shares edges with 2 U. That count leaves out Rb and K."]}, "run_times": {"relaxation_and_ground_state": ["The learned potential PET-OMat, first guess at the structure, which DFT may not use (8 atoms): 14 s on 4 vCPUs (AMD EPYC).", "r²SCAN+rVV10 single point, 5 runs (8 atoms): from 10 s (80 k-points, light settings) to 26 s (36 k-points, spin-polarised) on 4 vCPUs, summing to 90 s.", "r²SCAN+rVV10 single point, 11 runs (spin-polarised): from 8 s (8 atoms, 180 k-points) to 18 s (16 atoms, 90 k-points) on 16 vCPUs, summing to 2.2 min.", "r²SCAN+rVV10 relaxation (8 atoms, 80 k-points, spin-polarised, 7 steps): 2.0 min on 16 vCPUs (Intel Xeon).", "r²SCAN+rVV10 single point with band energies, 3 runs (16 atoms, spin-polarised): from 7 s (16 k-points, bands at 10 k-points) to 48 s (90 k-points, bands at 71 k-points) on 16 vCPUs, summing to 87 s.", "r²SCAN+rVV10+SOC single point with band energies, 2 runs (16 atoms, 16 k-points): 34 s (bands at 10 k-points) and 39 s (with a search for the band edges over many further k-points) on 16 vCPUs (Intel Xeon).", "Together these used 1.9 vCPU-hours."]}}